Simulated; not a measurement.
{"formula": "Mg3HfCu8", "space_group": "P3m1", "property": "relaxed structure and formation energy", "method": {"name": "r²SCAN", "program": "dft", "known_error": "On alloys and other crystals with few anions or none in our tests, it missed measured formation enthalpies by 0.05 eV per atom and volumes by 1.5% on average. Its competing phases and elements may have used any of our builds. Put on one zero, their energies agreed within 0.13 meV per atom in nine of ten, but about one magnetic run in fifty ended in another state."}, "notes": ["A learned potential took the relaxation's first steps, and DFT finished it. No distortion of lower symmetry was looked for, except any that an order of spins or orbitals brings, so the crystal may be unstable against one.", "The values with spin–orbit coupling rest on a further run, with no atom moved. All the others leave it out.", "The hull is built from a list of measured and predicted phases of these elements, in the same method. Most of those were relaxed by a learned potential and then loosely by DFT, which in a few left the potential's cell as it was.", "In our tests the cohesive energies of 22 transition metals missed by 0.4 eV per atom on average, and a compound carries its elements' errors in proportion.", "The states at the Fermi level are averaged over about 0.1 eV.", "A label such as Mg1 counts that element's sites, in the structure's order.", "The formation energy is relative to hcp Mg, hcp Hf and fcc Cu.", "Our list of phases has no other structure of this formula, so none was compared."], "values": {"formation_energy_eV_per_atom": -0.136, "energy_above_hull_meV_per_atom": 4, "cohesive_energy_eV_per_atom": 3.69, "band_gap_eV": 0.0, "states_at_fermi_level_per_eV_per_atom": 0.5, "unenhanced_sommerfeld_coefficient_mJ_per_K2_per_mol_of_atoms": 1.19, "density_g_per_cm3": 7.48, "volume_Å3_per_atom": 14.06, "magnetic_order": "none", "formation_energy_with_spin_orbit_eV_per_atom": -0.136, "band_gap_with_spin_orbit_eV": 0.0, "states_at_fermi_level_with_spin_orbit_per_eV_per_atom": 0.5, "dimensions_of_bonding": 3, "is_polar": true, "nearest_neighbours_Å": {"Cu–Cu": 2.43, "Mg–Cu": 2.82, "Hf–Cu": 2.87}, "neighbours": {"Mg1": "12 Cu (6 at 2.85 and 6 at 2.90 Å), 1 Mg at 2.97 Å and 3 Hf at 3.05 Å", "Mg2": "12 Cu (3 at 2.85, 3 at 2.89 and 6 at 2.91 Å) and 4 Mg (1 at 2.97 and 3 at 2.99 Å)", "Mg3": "12 Cu (3 at 2.82, 3 at 2.88 and 6 at 2.94 Å), 3 Mg at 2.99 Å and 1 Hf at 3.05 Å", "Hf": "12 Cu (9 at 2.87 and 3 at 2.90 Å) and 4 Mg at 3.05 Å", "Cu1": "6 Cu (3 at 2.47 and 3 at 2.49 Å) and 6 Mg (3 at 2.88 and 3 at 2.89 Å) [icosahedron]", "Cu2": "6 Cu (3 at 2.45 and 3 at 2.46 Å), 3 Hf at 2.90 Å and 3 Mg at 2.90 Å [icosahedron]", "Cu3": "6 Cu at 2.44 to 2.50 Å, 5 Mg (1 at 2.82, 2 at 2.85 and 2 at 2.91 Å) and 1 Hf at 2.87 Å [icosahedron]", "Cu4": "6 Cu at 2.43 to 2.51 Å, 4 Mg (1 at 2.85, 1 at 2.90 and 2 at 2.94 Å) and 2 Hf at 2.87 Å [icosahedron]"}, "lowest_mixture_of_other_formulas": [{"formula": "MgCu2", "space_group": "Fd-3m", "share_of_atoms": 0.75, "formation_energy_eV_per_atom": -0.126, "structure_is_from": "the Materials Project"}, {"formula": "Hf7Cu10", "space_group": "Cmce", "share_of_atoms": 0.147, "formation_energy_eV_per_atom": -0.19, "structure_is_from": "the Materials Project"}, {"formula": "Hf2Cu7", "space_group": "C2/m", "share_of_atoms": 0.103, "formation_energy_eV_per_atom": -0.168, "structure_is_by_analogy": true}], "energy_above_that_mixture_meV_per_atom": 4}, "structure": {"cell": {"a": 4.936, "c": 7.996}, "sites": [["Mg", "1a", 0, 0, 0], ["Mg", "1a", 0, 0, 0.3718], ["Mg", "1b", "1/3", "2/3", 0.4831], ["Hf", "1b", "1/3", "2/3", 0.865], ["Cu", "1c", "2/3", "1/3", 0.4327], ["Cu", "1c", "2/3", "1/3", 0.9306], ["Cu", "3d", 0.4981, 0.5019, 0.1783], ["Cu", "3d", 0.8361, 0.1639, 0.6822]], "relaxed_in": "r²SCAN", "before_relaxation": {"source": "a calculated one from the Alexandria database", "space_group": "P3m1", "cell": {"a": 5.016, "c": 7.996}, "sites": [["Mg", "1a", 0, 0, 0], ["Mg", "1a", 0, 0, 0.3734], ["Mg", "1b", "1/3", "2/3", 0.485], ["Hf", "1b", "1/3", "2/3", 0.8657], ["Cu", "1c", "2/3", "1/3", 0.4337], ["Cu", "1c", "2/3", "1/3", 0.9306], ["Cu", "3d", 0.4977, 0.5023, 0.1788], ["Cu", "3d", 0.8367, 0.1633, 0.6834]]}}, "notes_on_the_results": {"notes": ["The relaxed crystal is itself among the listed phases, one from Alexandria.", "No lower state came from starting with parallel spins."]}, "run_times": {"relaxation_and_ground_state": ["The learned potential PET-MAD, first guess at the structure, which DFT may not use (12 atoms): 11 s on 4 vCPUs (Intel Xeon).", "r²SCAN single point, 5 runs (12 atoms): from 13 s (75 k-points, spin-polarised) to 37 s (700 k-points) on 4 vCPUs (AMD EPYC), summing to 1.9 min.", "r²SCAN relaxation (12 atoms, 288 k-points, 4 steps): 10 s on 16 vCPUs (AMD EPYC).", "r²SCAN single point with band energies (12 atoms, 320 k-points, bands at 192 k-points): 16 s on 16 vCPUs (AMD EPYC).", "r²SCAN single point with density of states (12 atoms, 144 k-points, 1,152-point k-mesh for the density of states): 11 s on 16 vCPUs (AMD EPYC).", "r²SCAN+SOC single point with density of states (12 atoms, 144 k-points, 1,152-point k-mesh for the density of states): 41 s on 16 vCPUs (AMD EPYC).", "Together these used 29 vCPU-minutes."]}}